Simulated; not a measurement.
{"formula": "NaCuZrTe2S", "space_group": "C2/m", "property": "plasma frequency and Fermi velocity", "method": {"name": "r²SCAN", "program": "The DFT code and BoltzTraP2 26.3.1", "known_error": "In our tests on 28 metals, its plasma frequencies missed the measured ones by 13% in the median and were mostly too high, most of all in the magnets Fe and FeSn, at 1.7 and 2.6 times the measured."}, "notes": ["BoltzTraP2 interpolated the bands from 4302 irreducible k-points. The sums over the Fermi surface are at 300 K, without spin–orbit coupling. The plasma frequency is Drude's, unscreened. All electrons are taken to have one mean free path λ, which isn't calculated. Correlations that make electrons heavier are left out.", "The remaining notes are on the crystal's structure and ground state.", "r²SCAN puts Cu's and Ag's filled d levels too high, so such a compound's gap is typically 0.6 to 1.1 eV too narrow, and can close."], "caution": "Some of these results are doubtful; see the notes after them.", "structure": {"cell": {"a": 14.184, "b": 3.901, "c": 10.645, "beta": 94.11}, "sites": [["Na", "4i", 0.2319, 0, 0.3194], ["Cu", "4i", 0.4693, 0, 0.7399], ["Zr", "2a", 0, 0, 0], ["Zr", "2c", 0, 0, 0.5], ["Te", "4i", 0.0905, 0, 0.7567], ["Te", "4i", 0.3578, 0, 0.919], ["S", "4i", 0.3841, 0, 0.5492]], "relaxed_in": "r²SCAN", "starting_structure": "a calculated one from the Open Quantum Materials Database"}, "values": {"plasma_frequency_eV": 0.8, "rms_fermi_velocity_1e5_m_per_s": 2.3, "resistivity_times_mean_free_path_1e-16_ohm_m2": 213, "lowest_plasma_frequency_eV": 0.19, "highest_plasma_frequency_eV": 1.31, "resistivity_times_mean_free_path_along_best_axis_1e-16_ohm_m2": 81.8, "resistivity_times_mean_free_path_along_worst_axis_1e-16_ohm_m2": null}, "ground_state": {"method": "r²SCAN", "program": "dft", "energy_above_hull_meV_per_atom": 30, "magnetic_order": "none"}, "notes_on_the_results": {"notes": ["The plasma frequency is 1.31 eV along b, 0.41 at 2° from c and 0.19 at 2° from the normal to the bc plane, with a root mean square of 0.80. On their own k-mesh, these sums have 0.11 states per eV and atom at the Fermi level.", "The resistivity times λ is 81.8 × 10⁻¹⁶ Ω m² along b, 773 normal to the ab plane and 1700 along a, with a harmonic mean of 213. A product of over 999 isn't given as a value, since it is only rough, and the k-mesh's noise can make it far too low.", "A plasma frequency under 0.2 eV may be mostly the k-mesh's noise.", "In this method it has few carriers, whose number rests on a slight overlap of the bands, so these figures are only rough."]}, "run_times": {"this_property": ["r²SCAN single point with band energies, 13 runs (12 atoms, 160 k-points): from 12 s (bands at 85 k-points) to 78 s (bands at 1,076 k-points) on 16 vCPUs, summing to 8.3 min.", "BoltzTraP2, band interpolation and Boltzmann transport, 4 runs (12 atoms, 4 bands): from 1 s (85 irreducible k-points) to 8 s (1,513 irreducible k-points) on 4 vCPUs (AMD EPYC), summing to 13 s.", "BoltzTraP2, band interpolation and Boltzmann transport (12 atoms, 4 bands, 4,302 irreducible k-points): 34 s on 32 vCPUs (AMD EPYC).", "Together these used 2.5 vCPU-hours."]}}